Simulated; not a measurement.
{"formula": "TeI3Cl", "space_group": "Pmn2_1", "property": "relaxed structure and formation energy", "method": {"name": "r²SCAN+rVV10", "program": "dft", "known_error": "On crystals of molecules or chains in our tests, it missed measured formation enthalpies by 0.07 eV per atom and volumes by 3% on average. Its competing phases and elements may have used any of our builds. Put on one zero, their energies agreed within 0.13 meV per atom in nine of ten, but about one magnetic run in fifty ended in another state."}, "notes": ["The values with spin–orbit coupling rest on a further run, with no atom moved. All the others leave it out.", "The hull is built from a list of measured and predicted phases of these elements, in the same method. Most of those were relaxed by a learned potential and then loosely by DFT, which in a few left the potential's cell as it was.", "The cohesive energy is relative to free atoms, and not to free molecules.", "A label such as I1 counts that element's sites, in the structure's order.", "With spin–orbit coupling a gap in r²SCAN+rVV10 is usually too narrow, so it needn't be nearer the real one than the gap without."], "caution": "Some of these results are doubtful; see the notes after them.", "structure": {"cell": {"a": 10.289, "b": 8.619, "c": 4.474}, "sites": [["Te", "2a", 0, 0.1821, 0], ["I", "2a", 0, 0.8343, 0.2069], ["I", "4b", 0.2226, 0.2078, 0.3525], ["Cl", "2a", 0, 0.4546, 0.8743]], "relaxed_in": "r²SCAN+rVV10", "before_relaxation": {"source": "a calculated one from the Alexandria database", "space_group": "Pmn2_1", "cell": {"a": 9.378, "b": 9.329, "c": 6.336}, "sites": [["Te", "2a", 0, 0.1445, 0], ["I", "2a", 0, 0.8098, 0.0937], ["I", "4b", 0.2314, 0.1759, 0.277], ["Cl", "2a", 0, 0.3911, 0.8809]]}}, "values": {"formation_energy_eV_per_atom": -0.242, "energy_above_hull_meV_per_atom": 56, "cohesive_energy_eV_per_atom": 1.88, "band_gap_eV": 1.29, "gap_is_direct": false, "least_direct_gap_eV": 1.57, "density_g_per_cm3": 4.55, "volume_Å3_per_atom": 39.68, "magnetic_order": "none", "formation_energy_with_spin_orbit_eV_per_atom": -0.239, "band_gap_with_spin_orbit_eV": 1.08, "least_direct_gap_with_spin_orbit_eV": 1.36, "dimensions_of_bonding": 0, "is_polar": true, "nearest_neighbours_Å": {"Te–Cl": 2.42, "Te–I": 2.79}, "neighbours": {"Te": "1 Cl at 2.42 Å and 3 I (2 at 2.79 and 1 at 3.14 Å)", "I1": "1 Te at 3.14 Å and 2 I at 3.29 Å", "I2": "1 Te at 2.79 Å and 1 I at 3.29 Å (Te–I–I 168°)", "Cl": "1 Te at 2.42 Å"}, "lowest_mixture_of_other_formulas": [{"formula": "TeI4", "space_group": "Pnma", "share_of_atoms": 0.75, "formation_energy_eV_per_atom": -0.13, "structure_is_from": "the Materials Project"}, {"formula": "TeCl4", "space_group": "C2/c", "share_of_atoms": 0.25, "formation_energy_eV_per_atom": -0.803, "structure_is_from": "the Materials Project"}], "energy_above_that_mixture_meV_per_atom": 56}, "notes_on_the_results": {"notes": ["DFT reaches this structure both by itself and after a learned potential has taken the relaxation's first steps. No distortion of lower symmetry was looked for, except any that an order of spins or orbitals brings, so the crystal may be unstable against one.", "The crystal's relaxation moved far from the starting structure.", "The strongest bonds, judged by their lengths, form separate TeI₃Cl groups, and the shortest contact between those is I–I at 3.29 Å.", "The formation energy is relative to trigonal Te, solid I₂ and Cl₂ molecules.", "Another structure of this formula, one from Alexandria in space group Pmn2_1 too but with its atoms arranged differently, lies 7 meV per atom above the crystal.", "No moments survive from a start with parallel spins.", "The band gap is indirect, from the zone-boundary point k = (0.5, 0.5, 0.5) to the zone-boundary point k = (0, 0.5, 0). The least direct gap lies at a point near k = (0, 0.5, 0.14). Here k is in the reciprocal axes of the conventional cell.", "In our tests on crystals of molecules, so narrow a gap in r²SCAN+rVV10 was typically 25 to 40% narrower than HSE06's, which may itself be too narrow."]}, "run_times": {"relaxation_and_ground_state": ["The learned potential PET-MAD, first guess at the structure, which DFT may not use (10 atoms): 12 s on 4 vCPUs (Intel Xeon).", "r²SCAN+rVV10 single point, 3 runs (10 atoms): from 12 s (16 k-points) to 20 s (24 k-points, spin-polarised) on 4 vCPUs (Intel Xeon), summing to 50 s.", "r²SCAN+rVV10 relaxation, 2 runs (10 atoms): 18 s (16 k-points, 7 steps) and 59 s (24 k-points, 18 steps) on 4 vCPUs (Intel Xeon).", "r²SCAN+rVV10 relaxation, 3 runs (10 atoms): from 11 s (3×3×3 k-mesh, 15 steps) to 60 s (45 k-points, 10 steps) on 16 vCPUs, summing to 84 s.", "r²SCAN+rVV10 single point with band energies, 2 runs (10 atoms, 45 k-points): 10 s (bands at 32 k-points) and 21 s (bands at 64 k-points) on 16 vCPUs (Intel Xeon).", "r²SCAN+rVV10 single point with band energies, 2 runs (10 atoms, 45 k-points): 18 s (bands at 5 k-points) and 20 s (bands at 7 k-points) on 4 vCPUs (Intel Xeon).", "r²SCAN+rVV10+SOC single point with band energies, 2 runs (10 atoms, 16 k-points): 21 s (with a search for the band edges over many further k-points) and 34 s (bands at 16 k-points) on 16 vCPUs (Intel Xeon).", "Together these used 57 vCPU-minutes."]}}